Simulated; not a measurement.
{"formula": "CaGeN2", "space_group": "Pna2_1", "property": "band gap under pressure", "method": {"name": "r²SCAN, from cells of slightly less and more volume with the shape and atoms relaxed, at 0 K", "program": "dft", "known_error": "In our tests of r²SCAN on nine mostly stiff crystals without moments, the gap's dE/d ln V was on average 1.0 eV from the measured one and its dE/dP 7 meV per GPa, though a soft crystal's error per GPa can be many times that."}, "notes": ["The remaining notes are on the crystal's structure and ground state.", "The gap in r²SCAN is typically 20 to 30% too narrow, by our tests."], "caution": "Some of these results are doubtful; see the notes after them.", "structure": {"cell": {"a": 5.362, "b": 7.707, "c": 5.248}, "sites": [["Ca", "4a", 0.0535, 0.1231, 0], ["Ge", "4a", 0.058, 0.6257, 0.0308], ["N", "4a", 0.0179, 0.5861, 0.3811], ["N", "4a", 0.1036, 0.1653, 0.4595]], "relaxed_in": "r²SCAN", "starting_structure": "a guess, made by putting other elements into a known structure and scaling its cell"}, "values": {"gap_slope_with_pressure_meV_per_GPa": null, "gap_slope_with_log_volume_eV": null, "least_direct_gap_slope_with_log_volume_eV": null, "hydrostatic_bulk_modulus_GPa": 80.4}, "ground_state": {"method": "r²SCAN", "program": "dft", "energy_above_hull_meV_per_atom": 16, "band_gap_eV": 3.51, "magnetic_order": "none"}, "notes_on_the_results": {"notes": ["With 2% less and more volume (steps of 0.02 in ln V), and the shape and atoms relaxed, the pressure changes by +1.57 and −1.64 GPa, which is a bulk modulus of 80.4 GPa. Each 1% of volume changes a by 0.92%, b by −0.40% and c by 0.48%.", "The r²SCAN gap changes by +79 meV when squeezed and by −150 meV when stretched. Those make no single slope. The squeezed side alone gives a dE/d ln V of −3.97 eV and the stretched side −7.52, and neither counts as a result.", "The least direct gap changes by +82 meV when squeezed and by −150 meV when stretched. Those make no single slope. The squeezed side alone gives a dE/d ln V of −4.12 eV and the stretched side −7.52, and neither counts as a result.", "The remaining notes are on the crystal's structure and ground state.", "The crystal lies 16 meV per atom above another structure of this formula, one from our own calculations in space group Pca2_1.", "Another structure of this formula, one from the Materials Project in space group I-42d, lies 9 meV per atom below the crystal."]}, "run_times": {"this_property": ["r²SCAN relaxation in a fixed cell, 6 runs (16 atoms, 200 k-points): from 9 s (1 step) to 25 s (4 steps) on 16 vCPUs (AMD EPYC), summing to 1.8 min.", "r²SCAN single point with band energies, 3 runs (16 atoms, 36 k-points, bands at 54 k-points): 23 to 25 s each on 4 vCPUs (AMD EPYC), summing to 72 s.", "Together these used 34 vCPU-minutes."]}}